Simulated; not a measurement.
{"formula": "Ti2PdCu", "space_group": "P4/mmm", "property": "magnetic ground state among collinear orders", "method": {"name": "r²SCAN", "program": "dft", "known_error": "On metals with no moment on V to Ni or in an f shell in our tests, it told rightly whether a magnet has a net moment or is an antiferromagnet in 4 of 7, gave moments to 7 of 18 that have no magnetic order, and made weak magnets' moments several times too large. Its competing phases and elements may have used any of our builds. Put on one zero, their energies agreed within 0.13 meV per atom in nine of ten, but about one magnetic run in fifty ended in another state."}, "notes": ["The moments are spins alone, and a site's is that within a sphere whose radius is about 0.4 of its atom's shortest bond.", "r²SCAN can give a metal moments that are too large, or that the real one lacks, and can choose the wrong order."], "caution": "Some of these results are doubtful; see the notes after them.", "values": {"magnetic_order": "antiferromagnetic", "kind_of_order_is_decided_in_this_method": true, "net_moment_μB_per_formula_unit": 0.0, "site_moments_μB": {"Ti": [0.66, -0.66]}, "list_of_orders": [{"order": "spins opposed in none of the Ti–Ti pairs at 2.76 Å, half at 3.89 Å and none at 3.90 Å", "energy_meV_per_magnetic_atom": -2.9}, {"order": "the ground state's order (spins opposed in none of the Ti–Ti pairs at 2.76 Å, all at 3.89 Å and none at 3.90 Å)", "energy_meV_per_magnetic_atom": -0.3}, {"order": "parallel spins", "energy_meV_per_magnetic_atom": 0}, {"order": "spins opposed in 1/4 of the Ti–Ti pairs at 2.76 Å, all at 3.89 Å and half at 3.90 Å", "energy_meV_per_magnetic_atom": 5.1}]}, "structure": {"cell": {"a": 3.903, "c": 3.885}, "sites": [["Ti", "2e", 0, 0.5, 0.5], ["Pd", "1a", 0, 0, 0], ["Cu", "1c", 0.5, 0.5, 0]], "relaxed_in": "r²SCAN", "starting_structure": "a calculated one from the Alexandria database"}, "ground_state": {"method": "r²SCAN", "program": "dft", "energy_above_hull_meV_per_atom": 72}, "notes_on_the_results": {"notes": ["By their coarse meshes of k-points, the list's energies can be several meV off.", "Spins are parallel out to 2.76 Å, and opposed in all of the Ti–Ti pairs at 3.89 Å and in none at 3.90 Å. The spins form alternating (001) layers, 3.9 Å apart.", "This is the lowest state found from 12 collinear starts. The list's distances and energies, per Ti, are from rougher runs with fewer k-points, on the structure relaxed from parallel spins. With the full k-points, and relaxed only where that promised a gain, this state lies 4.5 meV per Ti below parallel spins. Relaxing this order promised next to no gain, so its structure is the one to which the parallel start relaxed. The order that is lowest in the list ends 1.8 meV per Ti above this one. The list leaves out further states, from +8.1 up."]}}